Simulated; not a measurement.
{"formula": "Ba2FeSbO6", "space_group": "Fm-3m", "property": "infrared spectrum", "method": {"name": "r²SCAN+U (U = 2.5 eV on Fe), from the harmonic vibrations at Γ and the Born charges, with those charges from Berry phases, and with the electronic permittivity in HSE06", "program": "dft", "known_error": "In our tests of r²SCAN on 200 measured infrared and Raman lines of 41 crystals, half of the frequencies were within 1.6% and nine in ten within 7%, soft ones worst, but no intensity was compared with a measurement; none of those tests was on a magnet."}, "notes": ["In our tests HSE06's electronic permittivity was 5% below the measured one in MnO, and 7 to 25% below PBEsol+U's in four oxides.", "By symmetry, the optical modes are A1g + Eg + 2T2g, seen in Raman spectra alone; 4T1u, seen in infrared spectra alone; and T1g + T2u, seen in neither.", "Only a few kinds of bond are examined in naming a mode's motion, so it may also stretch others.", "The magnetic order has less symmetry than the atoms, and the modes are averaged over its domains, so any splitting that it causes is left out.", "The lines are at their harmonic, transverse frequencies. Stability away from Γ wasn't calculated. Intensities are areas, averaged over directions and for a mole of the formula as it's written. A relative one has the largest as 100, and is null where symmetry forbids the line. Only the main shares of the kinetic energy are given.", "The values leave out spin–orbit coupling.", "The remaining notes are on the crystal's structure and ground state.", "In our tests on oxides, the gap in r²SCAN with a U missed measured ones by 0.5 eV on average, and was about as often too wide as too narrow.", "r²SCAN+U can choose the wrong magnetic order, or give one to a crystal that really has none."], "values": {"infrared_active_lines": 4, "strongest_line_cm-1": 230, "its_intensity_km_per_mol": 5257, "total_intensity_km_per_mol": 10211, "highest_polar_longitudinal_frequency_cm-1": 679, "lines": [{"frequency_cm-1": 129, "symmetry": "T2g", "relative_intensity": null, "raman_active": true, "kinetic_energy": "Ba 100%"}, {"frequency_cm-1": 152, "symmetry": "T1g", "relative_intensity": null, "raman_active": false, "kinetic_energy": "O 100%"}, {"frequency_cm-1": 153, "symmetry": "T1u", "relative_intensity": 10, "raman_active": false, "kinetic_energy": "Ba 50%, Sb 25%, O 16%"}, {"frequency_cm-1": 230, "symmetry": "T1u", "relative_intensity": 100, "raman_active": false, "kinetic_energy": "Fe 62%, O 38%", "motion": "stretches Fe–O"}, {"frequency_cm-1": 273, "symmetry": "T2u", "relative_intensity": null, "raman_active": false, "kinetic_energy": "O 100%"}, {"frequency_cm-1": 320, "symmetry": "T1u", "relative_intensity": 29, "raman_active": false, "kinetic_energy": "Sb 48%, O 34%, Fe 18%"}, {"frequency_cm-1": 381, "symmetry": "T2g", "relative_intensity": null, "raman_active": true, "kinetic_energy": "O 100%"}, {"frequency_cm-1": 434, "symmetry": "Eg", "relative_intensity": null, "raman_active": true, "kinetic_energy": "O 100%", "motion": "stretches Sb–O and Fe–O"}, {"frequency_cm-1": 554, "symmetry": "T1u", "relative_intensity": 55, "raman_active": false, "kinetic_energy": "O 95%", "motion": "stretches Sb–O and Fe–O"}, {"frequency_cm-1": 707, "symmetry": "A1g", "relative_intensity": null, "raman_active": true, "kinetic_energy": "O 100%", "motion": "stretches Sb–O and Fe–O"}]}, "structure": {"cell": {"a": 8.111}, "sites": [["Ba", "8c", 0.25, 0.25, 0.25], ["Fe", "4a", 0, 0, 0], ["Sb", "4b", 0.5, 0.5, 0.5], ["O", "24e", 0.253, 0, 0]], "relaxed_in": "r²SCAN+U (U = 2.5 eV on Fe)", "starting_structure": "a calculated one from the Alexandria database"}, "ground_state": {"method": "r²SCAN+U", "program": "dft", "energy_above_hull_meV_per_atom": 0, "magnetic_order": "antiferromagnetic"}, "notes_on_the_results": {"notes": ["The Born charges, as means over directions and each element's atoms, are 2.75 for Ba, 4.44 for Fe, 5.57 for Sb and −2.59 for O. A line's dipole needn't follow from the mean Born charges, since their principal values run from −3.77 to −1.99 for O. A flat surface's strongest phonon polariton, at which the permittivity is −1, lies at 651 cm⁻¹, and most of its motion is that of lines of higher frequency than the one at 230 cm⁻¹."]}, "run_times": {"this_property": ["r²SCAN+U finite-difference Γ-point phonons with their ground state (20 atoms, 64 k-points, spin-polarised): 76 s on 16 vCPUs (AMD EPYC).", "r²SCAN+U single point with Berry-phase polarisation, 5 runs (20 atoms, 100 k-points, spin-polarised): 24 to 76 s each on 4 vCPUs, summing to 3.9 min.", "r²SCAN+U single point with Berry-phase polarisation, 8 runs (20 atoms, 100 k-points, spin-polarised): 12 to 22 s each on 16 vCPUs, summing to 2.1 min.", "HSE06 single point (20 atoms, 3×3×3 k-mesh, spin-polarised): 16 s on 16 vCPUs (AMD EPYC).", "HSE06 DFPT permittivity and Born charges with their ground state (20 atoms, 3×3×3 k-mesh, further k-points of its own for the field's response, spin-polarised): 5.2 min on 32 vCPUs (Intel Xeon).", "Together these used 4.0 vCPU-hours."]}}